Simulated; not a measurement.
{"reaction": "[B(OH)₄]⁻ + C₂H₄O₂ ⇌ [B(C₂H₃O₂)(OH)₃]⁻ + H₂O", "what": "Exchange of hydroxide, oxide or water for C₂H₄O₂, to give B(III) with 1 × acetate, at a net charge of −1", "ligand": {"name": "acetate", "as_a_neutral_molecule": "C₂H₄O₂", "SMILES_without_its_movable_protons,_and_with_its_donors_numbered": "[O-:1]C(C)=[O:2]"}, "about": "An equilibrium in water at 25 °C and infinite dilution, of the sort that decides what wet etches, cleans and polishes dissolve and keep in solution. A complex here has one central atom, and is given in its lowest form found, with whatever number of bound waters that has. Ions and ligands are crossed to fill series, so many of these species would really precipitate, polymerise or react further, or form too slowly to be seen, and none of that is considered.", "series": ["Exchange of hydroxide, oxide or water for C₂H₄O₂, to give M(III) with 1 × acetate, at a net charge of −1", "Exchange of hydroxide, oxide or water for L, with a charge of 0, to give B(III) with 1 × L, at a net charge of −1", "Exchange of hydroxide, oxide or water for C₂H₄O₂, to give B(III) with n × acetate, at a net charge of −1", "Exchange of hydroxide, oxide or water for C₂H₄O₂, to give B(III) with 1 × acetate, at a net charge of q"], "method": {"solvent": "There are two models of the water, both inside a continuum. The fuller one gives each solute 12 explicit outer waters, beyond any that are bound to its centre. The other has no outer waters. The continuum has no hydrogen bonds, and hydrates small or highly charged ions too weakly, so without outer waters a reaction that neutralises charge is often too favourable by many powers of ten.", "structures": "The learned potential OrbMol-v2, with a cheap continuum and corrections from DFT, searched the number of bound waters, the donors, the protons' places, the shape and the conformation. The lowest forms were then relaxed in B3LYP-D4 by PySCF, in C-PCM water with SMD's radii, with def2-SVP on H to F, def2-TZVP on heavier atoms (less the main groups' f functions), and diffuse functions on N, chalcogens and halogens. They were ranked by their free energy in ωB97M-V, the main method, less 8 kJ/mol for each bound water, which is our estimate of its gain from outer waters. The lowest was given outer waters, as were any close second and any likely form with one or two more bound waters, which may last only among outer ones. The lowest of those was then taken, by that method and the potential's vibrations, or by DFT's own where those were in doubt. It's used in every method. The model with no outer waters uses the form from which that cluster was begun, which needn't be its own lowest. Except under its clusters, a species is described below as it is with no outer waters.", "outer_waters": "The learned potential searched about 250 arrangements of the outer waters on that form, and B3LYP-D4 relaxed the whole of the likeliest cluster in which the solute keeps its protons and ligands. Its vibrations are from one-sided differences of DFT's forces, less the potential's estimate of their anharmonic error. A solute X has the chemical potential of X(H₂O)₁₂, less that of (H₂O)₁₂ at a twelfth of the liquid's concentration. One minimum so stands for the liquid's many arrangements. Bound waters may come off as it relaxes, which leaves more than 12 outer ones, and those further ones are subtracted at water's own chemical potential. The solute's conformation isn't searched again among the waters, so it may keep an inner hydrogen bond that they would really open. A free ligand, or an ion with only water's ligands, usually has the mean of two or three independent searches. Any CCSD(T) value with outer waters is ωB97M-V's, plus what CCSD(T) changes in the reaction without them, in which each proton is for this counted as H₃O⁺ less H₂O. There is none if a species has another form among the waters.", "free_energies": "All methods share the terms for nuclear motion: a rigid rotor with B3LYP-D4's unscaled harmonic vibrations, from differences of its forces, with Grimme's free-rotor entropy for modes under about 100 cm⁻¹. Small imaginary wavenumbers, which waters' nearly free turns often give, count as real. The terms include the spin's multiplicity and the symmetry number, which for a complex and its clusters is that of its donors on the nearest ideal polyhedron, halved if it's chiral and its ligand isn't. A linear complex has the whole molecule's, if that is larger. Other forms, conformers and orbital degeneracy aren't counted. Solutes are at 1 mol/L, and water is the pure liquid.", "energies": "Final energies are single points by PySCF, in the def2-TZVPD basis with density fitting, in SMD's continuum of water at 25 °C, with SMD18's radii for Br and I and at least 2 Å for each metal. Elements past Kr have def2's scalar-relativistic core potentials, and there is no other relativity, no spin–orbit coupling and no counterpoise correction. The second continuum is C-PCM, with 1.2 times the van der Waals radii (1.32 Å for H, and at least 2.4 Å for metals) and no surface tensions. The values in a vacuum are on the same structures. There most ions with two or more negative charges don't bind their last electrons, which only the basis holds in. CCSD(T) is a composite estimate of its basis limit in a vacuum, with ωB97M-V's solvation energy added: Hartree–Fock in quadruple zeta, MP2's correlation extrapolated from triple and quadruple zeta (both by PySCF), and Psi4's DLPNO-CCSD(T) less its local MP2 in triple zeta, with its normal cut-offs, but for a tight one on pairs and looser ones on triples. The bases are jun-cc-pV(n+d)Z for H, B to F and Al to Cl, cc-pwCVnZ for the d block, and aug-cc-pwCVnZ less its highest diffuse shell for the heavier p block, with core potentials from Cu on. The d block's outer cores and the heavier p block's d shells are correlated, and other cores are frozen. On 14 small reactions of ours, the local approximation was 0.014 eV (0.6% of their mean size) from canonical CCSD(T) on average, and at most 0.04 eV (3%), and bound every complex a little too weakly.", "water": "With outer waters, a water molecule's chemical potential is the step from (H₂O)₁₂ to (H₂O)₁₃, by the means of about 16 searches of each. Without them, it's that of one molecule in the continuum, at 55.34 mol/L.", "properties": "Charges, spins and Wiberg's bond orders are of ωB97M-V's orbitals in SMD, in intrinsic atomic orbitals that are built on the free atoms' Hartree–Fock orbitals. The frontier levels are that calculation's too, where the lowest empty one is often a diffuse state, and the dipole is about the centre of mass.", "tests": "Of 464 species that were searched again with twice the starts, 13 came out over 14 kJ/mol lower with outer waters, which is 2.5 powers of ten in a constant, and 13 as much higher. The largest fall was 25 kJ/mol. Of 925 searches of outer waters on ions that had several, 1 ended over 25 kJ/mol above their middle one, or the lower of two. Such a stray is left out, but wouldn't be noticed in a complex with a ligand, which nearly always has only one. In 189 reactions with no outer waters, ωB97M-V/def2-QZVPPD was 2.9 kJ/mol from the main method on average (4.2% of their free energies' mean size). In 189 reactions with no outer waters, ωB97M-V by Psi4 was 0.9 kJ/mol from the main method on average (1.3% of their free energies' mean size).", "runs": "The runs below include those on rival forms, whose warnings needn't apply to the forms that are used."}, "results": [{"model": "with 12 outer waters", "equation": "[B(OH)₄]⁻ + C₂H₄O₂ ⇌ [B(C₂H₃O₂)(OH)₃]⁻ + H₂O", "known_error": "We found too few measured constants of this sort to check it. As a rough guide, this is the check of our binding constants. Against 553 binding constants that were measured, or follow from measured constants, ωB97M-V's values with 12 outer waters were 2.5 powers of ten off on average (50% of their mean size), with a mean error of +1.8.", "scatter": "Independent searches of one solute's outer waters scatter by about 6 kJ/mol, which here is a standard deviation of about 1.3 in the value.", "log₁₀ K of exchange": {"ωB97M-V": 2.1, "PBE0-D3(BJ)": 0.7, "r²SCAN-D4": 1.0, "CCSD(T)": 2.3}, "agreement": "The 4 methods agree in sign, and span 1.6, or 76% of ωB97M-V's value. They share the structures and the model of the water, whose errors aren't in that spread."}, {"model": "with no outer waters", "equation": "[B(OH)₄]⁻ + C₂H₄O₂ ⇌ [B(C₂H₃O₂)(OH)₃]⁻ + H₂O", "known_error": "We found too few measured constants of this sort to check it. As a rough guide, this is the check of our binding constants. Against 553 binding constants that were measured, or follow from measured constants, ωB97M-V's values with no outer waters were 9.3 powers of ten off on average (185% of their mean size), with a mean error of +9.3.", "log₁₀ K of exchange": {"ωB97M-V": 3.2, "PBE0-D3(BJ)": 2.9, "r²SCAN-D4": 3.3, "LC-ωPBE-D3(BJ)": 3.0, "CCSD(T)": 3.4}, "agreement": "The 5 methods agree in sign, and span 0.5, or 16% of ωB97M-V's value. They share the structures and the model of the water, whose errors aren't in that spread.", "in_another_continuum": {"ωB97M-V in C-PCM": 4.0}}], "free_energy's_parts_kJ_per_mol": {"ωB97M-V energy in a vacuum": -54.4, "ωB97M-V SMD solvation": 23.6, "B3LYP-D4 nuclear motion, with spin and symmetry": 12.7, "total with no outer waters": -18.1, "ωB97M-V change to the model with outer waters": 6.3, "total with 12 outer waters": -11.7}, "species": [{"species": "[B(OH)₄]⁻", "spin": "singlet", "coordination_number": 4, "shape": "tetrahedral", "bonds_to_the_centre": [{"donor": "OH", "B3LYP-D4_lengths_Å": [1.48, 1.48, 1.48, 1.48], "ωB97M-V_bond_orders": [0.77, 0.77, 0.77, 0.77]}], "ωB97M-V_charges_e": {"B": 0.91, "OH, on average": -0.48}, "most_positive_proton": {"on": "O", "ωB97M-V_charge_e": 0.384, "B3LYP-D4_bond_length_Å": 0.967}, "ωB97M-V_levels_eV": {"highest filled": -10.084, "lowest empty": 0.796}, "ωB97M-V_dipole_D": 0.01, "ωB97M-V_SMD_solvation_energy_kJ_per_mol": -315.7, "CCSD_T1_diagnostic": 0.0123, "B3LYP-D4_zero_point_energy_kJ_per_mol": 156.0, "B3LYP-D4_symmetric_stretch_of_the_bonds_to_the_centre_cm⁻¹": 734, "symmetry_number": 12, "searched": {"relaxations by the learned potential": 264, "constitutions ranked by DFT": 6, "forms that DFT began to relax": 6}, "other_forms": [{"form": "[BO(OH)₂]⁻", "spin": "singlet", "shape": "trigonal planar", "donors": {"O": 1, "OH": 2}, "free_energy_above_it_with_no_outer_waters_kJ_per_mol": {"ωB97M-V": 9.2, "PBE0-D3(BJ)": 8.3, "r²SCAN-D4": 9.7, "LC-ωPBE-D3(BJ)": 10.6}}], "its_clusters_with_outer_waters": [{"hydrogen_bonds_given_to_the_outer_waters": 3, "hydrogen_bonds_taken_from_them": 6, "ωB97M-V_charge_on_them_e": -0.33, "B3LYP-D4_bonds_to_the_centre_Å": {"OH": [1.469, 1.471, 1.481, 1.496]}, "ωB97M-V_chemical_potential_less_that_with_no_outer_waters_kJ_per_mol": -11.4}, {"hydrogen_bonds_given_to_the_outer_waters": 3, "hydrogen_bonds_taken_from_them": 7, "ωB97M-V_charge_on_them_e": -0.38, "B3LYP-D4_bonds_to_the_centre_Å": {"OH": [1.473, 1.48, 1.481, 1.485]}, "ωB97M-V_chemical_potential_less_that_with_no_outer_waters_kJ_per_mol": -9.9}, {"hydrogen_bonds_given_to_the_outer_waters": 4, "hydrogen_bonds_taken_from_them": 7, "ωB97M-V_charge_on_them_e": -0.36, "B3LYP-D4_bonds_to_the_centre_Å": {"OH": [1.469, 1.482, 1.483, 1.484]}, "ωB97M-V_chemical_potential_less_that_with_no_outer_waters_kJ_per_mol": -12.1}]}, {"species": "C₂H₄O₂", "spin": "singlet", "the_ligands'_movable_protons_are_on": {"carboxyl O": 1}, "most_positive_proton": {"on": "O", "ωB97M-V_charge_e": 0.427, "B3LYP-D4_bond_length_Å": 0.976}, "ωB97M-V_most_negative_donor's_charge_e": -0.61, "ωB97M-V_levels_eV": {"highest filled": -10.77, "lowest empty": 0.988}, "ωB97M-V_dipole_D": 2.73, "ωB97M-V_SMD_solvation_energy_kJ_per_mol": -27.4, "CCSD_T1_diagnostic": 0.0145, "B3LYP-D4_zero_point_energy_kJ_per_mol": 159.4, "symmetry_number": 1, "searched": {"relaxations by the learned potential": 132, "constitutions ranked by DFT": 1, "forms that DFT began to relax": 3}, "its_clusters_with_outer_waters": [{"hydrogen_bonds_given_to_the_outer_waters": 1, "hydrogen_bonds_taken_from_them": 2, "ωB97M-V_charge_on_them_e": 0.03, "ωB97M-V_chemical_potential_less_that_with_no_outer_waters_kJ_per_mol": 9.3}, {"hydrogen_bonds_given_to_the_outer_waters": 1, "hydrogen_bonds_taken_from_them": 3, "ωB97M-V_charge_on_them_e": -0.03, "ωB97M-V_chemical_potential_less_that_with_no_outer_waters_kJ_per_mol": 13.1}, {"hydrogen_bonds_given_to_the_outer_waters": 1, "hydrogen_bonds_taken_from_them": 2, "ωB97M-V_charge_on_them_e": 0.03, "ωB97M-V_chemical_potential_less_that_with_no_outer_waters_kJ_per_mol": 9.5}]}, {"species": "[B(C₂H₃O₂)(OH)₃]⁻", "spin": "singlet", "coordination_number": 4, "shape": "tetrahedral", "bonds_to_the_centre": [{"donor": "carboxyl O of C₂H₃O₂", "B3LYP-D4_lengths_Å": [1.585], "ωB97M-V_bond_orders": [0.57]}, {"donor": "OH", "B3LYP-D4_lengths_Å": [1.443, 1.454, 1.458], "ωB97M-V_bond_orders": [0.83, 0.81, 0.81]}], "ωB97M-V_charges_e": {"B": 0.9, "C₂H₃O₂": -0.56, "OH, on average": -0.45}, "most_positive_proton": {"on": "O", "ωB97M-V_charge_e": 0.39, "B3LYP-D4_bond_length_Å": 0.967}, "ωB97M-V_levels_eV": {"highest filled": -10.129, "lowest empty": 0.839}, "ωB97M-V_dipole_D": 7.53, "ωB97M-V_SMD_solvation_energy_kJ_per_mol": -288.7, "CCSD_T1_diagnostic": 0.0141, "B3LYP-D4_zero_point_energy_kJ_per_mol": 255.5, "symmetry_number": 3, "searched": {"relaxations by the learned potential": 176, "constitutions ranked by DFT": 6, "forms that DFT began to relax": 7}, "B3LYP-D4_harmonic_wavenumbers_cm⁻¹": "30 56 99 149 209 302 316 331 370 401 455 490 533 614 629 718 784 924 949 956 981 1025 1047 1124 1218 1332 1405 1410 1427 1642 3045 3126 3166 3792 3822 3834", "B3LYP-D4_atoms_Å": "B 0.000 0.000 0.000; O -0.657 2.701 0.608; C -1.191 1.821 1.298; C -2.133 2.145 2.430; O -0.982 0.546 1.118; H -1.677 1.823 3.381; H -3.071 1.583 2.311; H -2.341 3.221 2.471; O 1.351 0.425 0.330; O -0.501 0.457 -1.291; O -0.041 -1.439 0.096; H 1.422 1.388 0.277; H -0.556 1.424 -1.300; H -0.889 -1.780 -0.218", "its_clusters_with_outer_waters": [{"hydrogen_bonds_given_to_the_outer_waters": 3, "hydrogen_bonds_taken_from_them": 6, "ωB97M-V_charge_on_them_e": -0.26, "B3LYP-D4_bonds_to_the_centre_Å": {"carboxyl O of C₂H₃O₂": [1.561], "OH": [1.442, 1.454, 1.472]}, "ωB97M-V_chemical_potential_less_that_with_no_outer_waters_kJ_per_mol": -3.2}], "the_first_cluster's_B3LYP-D4_atoms_Å": "B 0.000 0.000 0.000; O -0.602 2.464 1.374; C -1.134 1.420 1.774; C -2.095 1.400 2.935; O -0.908 0.254 1.245; H -1.642 0.830 3.763; H -3.020 0.879 2.647; H -2.322 2.418 3.274; O 1.369 0.402 0.280; O -0.599 0.695 -1.151; O -0.025 -1.430 -0.186; H 1.553 1.353 0.096; H -0.510 1.670 -1.143; H -0.938 -1.779 -0.268; O 0.852 0.143 -3.374; H 0.246 0.333 -2.609; H 1.695 -0.079 -2.919; O -2.678 -2.362 -0.458; H -2.977 -1.524 -0.891; H -2.754 -3.042 -1.143; O 1.611 -2.977 -1.742; H 1.184 -2.917 -2.624; H 1.014 -2.443 -1.159; O 1.703 2.550 -4.352; H 1.918 2.456 -5.292; H 1.308 1.680 -4.088; O 0.339 -2.423 -4.213; H 0.433 -1.467 -3.976; H -0.612 -2.602 -4.161; O 3.037 -0.565 -1.684; H 2.751 -1.500 -1.786; H 2.487 -0.243 -0.925; O 2.134 2.961 -0.441; H 1.311 3.233 -0.906; H 2.755 2.700 -1.160; O -3.208 0.119 -1.495; H -2.250 0.377 -1.411; H -3.393 0.136 -2.446; O 3.776 2.059 -2.531; H 3.638 1.105 -2.363; H 3.135 2.274 -3.247; O 2.070 -0.003 2.887; H 3.008 -0.241 2.879; H 1.837 0.132 1.933; O -1.662 4.785 0.430; H -2.630 4.747 0.395; H -1.393 3.990 0.947; O -0.339 3.480 -1.607; H -0.881 4.056 -1.017; H -0.441 3.827 -2.505"}], "run_times": ["a search by a learned potential (OrbMol-v2, with a cheap continuum), with single points by B3LYP-D4 in C-PCM water in PySCF, 3 runs (3 to 9 atoms): 18 to 63 s each on 8 vCPUs (AMD EPYC).", "relaxation of the likeliest forms by B3LYP-D4 in C-PCM water, in PySCF, 4 runs (3 to 14 atoms): 17 to 282 s each on 4 vCPUs (AMD EPYC).", "a search by a learned potential (OrbMol-v2, with a cheap continuum), with single points and forces by B3LYP-D4 in C-PCM water in PySCF, 2 runs (9 to 17 atoms): 67 to 212 s each on 8 vCPUs (AMD EPYC).", "vibrations by B3LYP-D4 in C-PCM water, in PySCF, 5 runs (3 to 14 atoms): 5 to 304 s each on 4 vCPUs (AMD EPYC).", "def2-TZVPD single points in PySCF, in four functionals in SMD water, and in ωB97M-V also in C-PCM and a vacuum, 11 runs (3 to 14 atoms): 11 to 227 s each on 4 vCPUs (AMD EPYC, Intel Xeon).", "a search of outer waters by a learned potential (OrbMol-v2, with a cheap continuum), 7 runs (44 to 50 atoms): 580 to 946 s each on 32 vCPUs (AMD EPYC, Intel Xeon).", "relaxation with outer waters by B3LYP-D4 in C-PCM water, in PySCF, 7 runs (44 to 50 atoms): 288 to 474 s each on 16 vCPUs (AMD EPYC).", "vibrations with outer waters by B3LYP-D4 in C-PCM water, in PySCF, 8 runs (44 to 50 atoms): 1,165 to 1,798 s each on 32 vCPUs (AMD EPYC, Intel Xeon).", "def2-TZVPD single points in PySCF, in three functionals in SMD water, 4 runs (45 to 50 atoms): 496 to 1,051 s each on 16 vCPUs (AMD EPYC, Intel Xeon).", "def2-TZVPD single points in PySCF, in three functionals in SMD water, 3 runs (44 atoms): 1,020 to 1,484 s each on 8 vCPUs (AMD EPYC, Intel Xeon)."]}